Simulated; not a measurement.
{"formula": "KBi2CuS4", "space_group": "Cmc2_1", "property": "point defect", "of": {"defect": "Fe on Cu's site"}, "method": {"name": "r²SCAN supercell at one k-point, searched from several starting structures in PBEsol, corrected for its size, and set against HSE06's band edges", "program": "VASP 6.6.1, with our DFT code for the band edges and the permittivity, and pydefect 0.10.1 for the correction", "known_error": "Twenty-nine levels of Ti to Cu, nearly all in tetrahedral semiconductors, were 0.2 eV from measured ones on average, but both in gaps of over 3.5 eV were 0.8 too high; formation energies were 0.5 eV off for Schottky and Frenkel pairs, nearly all in halides, and a like calculation of neutral oxygen vacancies was 0.8 eV off."}, "notes": ["Charges from +3 to −3 were calculated, in a supercell of 80 atoms whose images lie 12.2 Å apart. There, at one mean-value k-point, away from Γ, VASP relaxed 41 defect structures with PBEsol, and then, with r²SCAN, the best at each charge that the defect held. A relaxation stops, often at its first step in the second functional, once it is predicted to gain under 4 meV more in the first or 8 meV in the second, and that gain is counted. One that runs out of steps may have up to 50 meV left. The size correction (after Kumagai and Oba) uses a static permittivity of 30 to over 200 by axis.", "Only the nearest neighbours are listed, so longer bonds may be left out.", "The remaining notes are on the crystal's structure and ground state.", "The ground state's two gaps alone don't show whether spin–orbit coupling has inverted the bands.", "r²SCAN puts Cu's and Ag's filled d levels too high, so such a compound's gap is typically 0.6 to 1.1 eV too narrow, and can close.", "With spin–orbit coupling a gap in r²SCAN is usually too narrow, unless the bands are inverted, so it needn't be nearer the real one than the gap without."], "caution": "Some of these results are doubtful; see the notes after them.", "values": {"host_band_gap_eV": 1.5, "stable_charges": [2, 1, 0], "further_charges_may_be_stable": true, "transition_levels": [{"charges": "+2/+1", "above_valence_band_eV": 0.87, "below_conduction_band_eV": 0.63}, {"charges": "+1/0", "above_valence_band_eV": 1.47, "below_conduction_band_eV": 0.03}], "formation_energy_with_fermi_level_at_valence_band_top_eV": {"+2": -0.89, "+1": -0.02, "0": 1.45, "-1": 3.22, "-2": 4.88, "-3": 6.94}, "formation_energy_with_fermi_level_in_mid_gap_eV": 0.61, "growth_for_these_energies": {"favours_the_defect": "most", "chemical_potentials_from_elements_at_0_K_eV": {"Fe": -0.81, "Cu": 0.0}, "in_equilibrium_with": ["elemental Cu", "solid BiCuS₂ from the Materials Project", "solid KBiS₂ from the Materials Project", "solid K₂Bi₈S₁₃ (structure by analogy)", "solid K₂Cu₃FeS₄ from our own calculations"]}, "unpaired_electrons": {"+2": 5, "+1": 4, "0": 3}, "capture_of_a_carrier": {"charge_before": 1, "captures": "hole", "zero_phonon_line_eV": 0.87, "relaxation_energy_eV": 0.36, "mean_phonon_energy_meV": 25, "huang_rhys_factor": 14.8, "classical_barrier_to_nonradiative_capture_eV": 0.17, "emission_peak_if_radiative_eV": 0.51, "emission_width_at_300_K_eV": 0.34}}, "structure": {"cell": {"a": 4.022, "b": 13.821, "c": 14.33}, "sites": [["K", "4a", 0, 0.1112, 0], ["Bi", "4a", 0, 0.3493, 0.2098], ["Bi", "4a", 0, 0.3817, 0.827], ["Cu", "4a", 0, 0.1486, 0.5262], ["S", "4a", 0, 0.0158, 0.78], ["S", "4a", 0, 0.2546, 0.373], ["S", "4a", 0, 0.2671, 0.6431], ["S", "4a", 0, 0.4289, 0.0065]], "relaxed_in": "r²SCAN", "starting_structure": "a measured one from the Crystallography Open Database"}, "ground_state": {"method": "r²SCAN", "program": "our DFT code", "energy_above_hull_meV_per_atom": 1, "magnetic_order": "none"}, "notes_on_the_results": {"notes": ["Aligned by the mean electrostatic potential, HSE06's valence-band top lies 0.61 eV below r²SCAN's, and its conduction-band bottom 0.01 eV above r²SCAN's, whose gap is 0.87 eV with the supercell's settings. These values leave out spin–orbit coupling, which narrows the ground state's gap by 0.58 eV. Unless it is said below, a deep level stays put while those edges move, so its depth changes by that edge's shift.", "No negative state was found to be stable in the gap (though the crossing (0/−1) lies only 0.27 eV inside the conduction band).", "At a charge of +1, with four unpaired electrons and 91% of the atoms' spin on one Fe, it has 4 S at 2.31 to 2.40 Å, where Cu had 4 S at 2.30 to 2.64 Å. At a charge of 0, with three unpaired electrons and 90% of the atoms' spin on one Fe, it has 4 S at 2.28 to 2.77 Å, where Cu had 4 S at 2.30 to 2.64 Å, and lies 0.3 Å off the site. At a charge of +2, with five unpaired electrons and 81% of the atoms' spin on one Fe, it has 4 S at 2.29 Å, where Cu had 4 S at 2.30 to 2.64 Å, and lies 0.3 Å off the site.", "At a charge of +1 the defect can capture a hole from the valence-band top, which frees 0.87 eV. The atoms then move, by 3.5 amu^½ Å in mass-weighted distance, and give 0.36 eV to phonons, so the emission peaks at 0.51 eV. Of that relaxation, 0.15 eV is the correction for the cell's size, mostly for the ions' polarisation beyond it. The motion and its forces are only those within the cell. By the forces that set off that motion, the phonons' mean energy is 25 meV, and so the Huang–Rhys factor is 15. That makes the band 0.22 eV wide at half its height in the cold, and 0.34 eV at 300 K. The two states' parabolas cross 0.17 eV up, which is the classical barrier to capture without light. Any error in HSE06's gap passes into these energies. Stiff modes rule the phonons' mean energy, so the Huang–Rhys factor is a lower bound. This isn't the light of a transition within Fe's own d or f shells, which wasn't calculated. In our tests in GaN, this method's emission peaks were 0.15 to 0.9 eV too low.", "Where Fe has a partly filled d or f shell, its levels are less sure, since r²SCAN misplaces such a shell. At a charge of +3 a state with four unpaired electrons lay lowest in PBEsol, but had some of its charge in a band. So the one that was kept, with no unpaired electrons, may be an excited state, and that charge more stable than it seems.", "With the Fermi level at the valence-band top, the formation energy is 0.28 eV at a charge of +3. By these runs that charge is never stable, and in a larger cell the defect may not keep it.", "With the Fermi level less than 0.44 eV above the valence-band top its energy is below zero, so it would form until it had pushed the Fermi level back."]}, "run_times": {"this_property": ["Our DFT code, r²SCAN single point (16 atoms, 24 k-points): 19 s on 4 vCPUs (AMD EPYC).", "Our DFT code, HSE06 single point (16 atoms, 40 k-points): 87 s on 32 vCPUs (AMD EPYC).", "Our DFT code, r²SCAN single point with band energies (16 atoms, 54 k-points, bands at 4 k-points): 24 s on 4 vCPUs (AMD EPYC).", "Our DFT code, r²SCAN DFPT Γ-point phonons, permittivity and Born charges with their ground state (16 atoms, 80 k-points, 363-point k-mesh for the density and further k-points of its own for the field's response): 12 s on one H100 GPU.", "Our DFT code, r²SCAN DFPT Γ-point phonons with their ground state (16 atoms, 240 k-points): 2.5 min on 16 vCPUs (AMD EPYC).", "pydefect, finite-size charge corrections, 47 runs: 2 to 5 s each on 4 vCPUs, summing to 2.0 min.", "Its runs, timed or not, include those on the perfect crystal, and any on an element, but not those behind its hull of competing phases."]}}